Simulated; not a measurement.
{"material": "amorphous SiO₂/largely crystalline HfO₂ with an oxide layer of 75% Ba and 25% Gd", "family": "dipole layers between amorphous silica and largely crystalline hafnia", "design": {"dopant": "Gd", "codopant": "Ba", "share": 75}, "added_cations_1e14_per_cm2": {"Ba": 5.44, "Gd": 1.81}, "method": "Learned potentials made this structure. NEP89 quenched the two films, and PET-MAD relaxed them, and then, with every mass set to 25 u, melted the middle of the stack at 5000 K, held it at 3200 K for 4.5 ps, cooled it to 1400 K in 9 ps and then to 100 K, and relaxed it. r²SCAN in VASP at 420 eV (PAW, Γ point, dipole correction) then relaxed it for up to 12 steps, towards 0.12 eV/Å. Atoms tagged 0 stayed where the potentials put them, and those tagged 2 moved as one body. A threshold shift is the vacuum step of a blank, which is the same stack with a layer of HfO₂, less this stack's. The learned potential is poor for open 4f shells, so it melted Y in place of Gd, and only the DFT relaxation tells the two apart. There Gd is trivalent, with its 4f electrons held in the core, so their levels are left out of the gap. Our DFT code has no PAW file of Eu, Gd or Yb with 4f in the core, so VASP calculated these cells. The undoped ones are our DFT code's.", "check_against_measurements": "This method missed its check: for six elements, differences between mean shifts were 0.32 V off, where 0.25 was allowed and predicting no change gives 0.44. That supports a large change's direction, and not its size. The other quantities are unchecked. No measured shift was compared for Ba. Measured with Gd alone, in other stacks: about −0.35 V from a cap of unknown dose, though +0.11 V without the gate's silicon overlayer (Caraveo-Frescas et al., Applied Physics Letters, 2012).", "limits": "There is no silicon channel, gate metal or fixed charge, and the layer was put at the interface by hand. The potentials have no explicit long-range electrostatics. PET-MAD's energies favour large dipoles more than r²SCAN's do, so it probably exaggerates differences between layers. The slab's free faces can set its gap. The melt's height is fixed by an assumed volume for each oxide, which the added thickness mostly repeats.", "note": "This is one small glass. Its step scatters from glass to glass by 0.6 to 1.2 V, depending on the layer, so only the mean of many is a prediction. A state's shares are of its weight inside VASP's PAW spheres, and another division would give other shares.", "zero_of_the_shifts": "The blank only adds HfO₂ to HfO₂, which should shift nothing, yet its vacuum step lies 0.26 ± 0.05 V from that of the stack with no layer, for an unknown cause. So the zero of these shifts is unsure by about that much, and those from the blank were mostly more negative than the measured ones.", "threshold_shift_of_all_cells_V": {"mean": -1.005, "standard_error": 0.079, "cells": 126, "mean_from_the_stack_with_no_layer": -0.74}, "r2SCAN": {"vacuum_step_hafnia_less_silica_eV": -0.28, "slab_gap_eV": 3.9, "highest_filled_state_shares": {"O": 0.93, "Si": 0.0, "Hf": 0.07, "Ba": 0.0, "Gd": 0.0}, "lowest_empty_state_shares": {"O": 0.35, "Si": 0.04, "Hf": 0.34, "Ba": 0.18, "Gd": 0.08}, "threshold_shift_V": -1.365, "largest_force_left_eV_per_angstrom": 0.18, "dopants": {"Ba": {"effective_coordination_number": 5.74, "oxygen_bond_angstrom": 2.705, "share_of_its_oxygens_on_Si": 0.34, "share_of_its_oxygens_on_Hf": 0.77}, "Gd": {"effective_coordination_number": 5.11, "oxygen_bond_angstrom": 2.276, "share_of_its_oxygens_on_Si": 0.6, "share_of_its_oxygens_on_Hf": 0.5}}, "Si_O_Si_bridges": 40, "oxygens_on_one_Si": 16, "O_O_bonds": 0}, "structure_from_the_learned_potentials": {"cell_angstrom": [10.5, 10.5, 30.0], "elements": "O O O O O O Si Si Si O O O Si O Si Si Si Si O O O O O Si O O O Si O O Si O O O Si O O O Si O O Si O O O O O Si Si O Si O O O O O Si O O Si O Si O Si Si Si O O Si O O O O Hf Hf O Hf Hf O O Hf O O O Hf O O O O O O O Hf O Hf O O O O O Hf Hf O O O Hf Hf Hf O Hf O Hf O O O Hf O Hf O O O O O Hf O O O O O Hf O O Hf O Hf O O O Hf O O Hf Hf O Ba O Ba O Ba O Ba O O Gd Gd O O O Ba O Ba", "tags": "11001100000011010001100001110101101101101100000100001011100001010101011112222112122221212122212121222122211211112112121221211112221211111111221211111111111111111", "positions_angstrom": [[10.347, 5.906, 12.909], [5.174, 1.469, 12.694], [2.245, 6.961, 6.225], [9.739, 0.756, 5.438], [0.935, 3.442, 11.513], [6.986, 9.981, 10.532], [4.377, 3.445, 7.006], [8.325, 4.834, 6.787], [2.793, 5.748, 7.153], [3.972, 4.904, 6.374], [1.731, 2.239, 9.077], [9.006, 8.667, 5.766], [3.951, 0.823, 11.838], [3.517, 6.872, 11.271], [6.05, 4.673, 9.015], [7.888, 0.33, 11.662], [5.438, 9.182, 6.843], [8.047, 7.608, 6.563], [8.058, 1.578, 7.209], [3.046, 2.029, 11.298], [6.146, 2.443, 14.978], [2.16, 9.079, 7.976], [0.265, 2.458, 7.015], [9.608, 6.411, 8.798], [4.755, 3.789, 8.567], [7.012, 4.0, 10.104], [2.184, 3.599, 17.302], [10.37, 9.365, 11.476], [3.973, 8.956, 6.167], [8.616, 4.021, 12.262], [6.451, 1.424, 7.087], [7.496, 1.846, 11.295], [7.436, 1.531, 16.951], [10.213, 9.863, 7.646], [9.315, 6.521, 11.804], [2.935, 4.512, 10.289], [1.187, 9.284, 5.568], [5.37, 5.895, 9.831], [5.901, 1.989, 16.607], [9.506, 5.06, 7.9], [9.422, 5.871, 10.307], [1.441, 2.981, 15.992], [5.422, 9.258, 8.486], [1.712, 4.614, 7.625], [3.032, 2.526, 6.893], [6.487, 8.022, 6.436], [5.645, 2.652, 6.375], [3.697, 5.961, 9.978], [9.346, 2.083, 6.349], [3.34, 6.514, 8.466], [2.411, 8.58, 6.44], [6.914, 4.845, 7.634], [7.61, 10.474, 13.193], [8.411, 7.38, 8.172], [0.785, 9.409, 10.135], [9.442, 0.178, 11.282], [2.133, 3.076, 10.49], [0.404, 7.352, 8.569], [8.251, 6.157, 5.85], [1.647, 2.975, 7.647], [6.047, 0.08, 6.283], [5.214, 2.778, 13.643], [5.942, 1.275, 8.62], [7.34, 3.395, 11.535], [10.173, 9.781, 6.025], [5.76, 10.442, 9.527], [8.738, 3.546, 5.865], [4.528, 0.024, 10.55], [0.667, 8.96, 8.589], [6.251, 3.772, 12.746], [9.391, 8.086, 11.397], [3.249, 10.278, 12.791], [3.638, 5.558, 18.321], [1.9, 4.424, 23.029], [8.897, 4.418, 23.035], [0.148, 0.282, 22.738], [0.154, 7.007, 24.131], [7.635, 5.505, 19.964], [2.212, 3.808, 19.837], [7.151, 5.533, 22.75], [7.222, 8.676, 20.312], [7.151, 0.284, 22.744], [5.403, 5.864, 24.562], [0.133, 3.004, 22.546], [3.65, 1.754, 24.13], [8.766, 3.765, 14.885], [1.898, 0.614, 24.547], [2.164, 1.57, 15.718], [5.397, 3.052, 24.515], [2.195, 1.032, 18.63], [1.908, 8.307, 24.494], [3.667, 8.256, 22.542], [0.144, 1.756, 24.13], [10.457, 2.707, 16.703], [3.658, 7.009, 24.13], [8.669, 4.238, 20.958], [8.904, 8.305, 24.508], [5.723, 6.059, 14.378], [1.904, 5.868, 24.554], [1.892, 3.054, 24.496], [5.404, 9.669, 23.026], [0.075, 8.41, 20.29], [8.9, 0.609, 24.555], [3.653, 0.284, 22.736], [5.408, 8.306, 24.505], [9.004, 0.027, 17.889], [7.482, 5.294, 14.022], [5.403, 4.418, 23.038], [3.766, 9.416, 18.549], [1.572, 5.452, 18.393], [1.891, 9.581, 20.86], [10.39, 3.637, 13.183], [5.395, 0.609, 24.553], [8.936, 9.654, 20.938], [1.29, 6.889, 19.719], [7.147, 1.755, 24.137], [5.361, 3.232, 17.508], [8.899, 9.668, 23.028], [4.831, 0.783, 16.551], [8.906, 5.862, 24.559], [3.658, 3.005, 22.549], [10.287, 9.13, 18.467], [3.655, 5.531, 22.745], [3.583, 0.075, 20.125], [8.307, 6.168, 15.636], [9.387, 10.308, 15.952], [10.33, 1.734, 13.707], [8.891, 3.052, 24.513], [7.146, 3.002, 22.552], [1.902, 9.673, 23.022], [8.802, 7.176, 20.216], [0.15, 5.53, 22.744], [4.23, 3.668, 19.174], [10.367, 4.353, 18.663], [0.809, 2.572, 18.803], [9.688, 1.474, 19.088], [7.812, 4.975, 18.06], [7.379, 9.73, 18.656], [3.05, 0.06, 17.02], [5.626, 4.479, 20.389], [0.148, 8.255, 22.545], [7.156, 7.009, 24.137], [9.344, 4.676, 16.775], [7.157, 8.254, 22.547], [10.293, 7.987, 15.327], [4.546, 1.791, 19.861], [7.332, 1.928, 20.323], [0.442, 5.931, 16.756], [5.665, 8.059, 12.116], [0.543, 9.245, 12.918], [5.817, 6.443, 16.99], [7.804, 6.518, 12.474], [1.22, 3.973, 14.723], [1.587, 0.249, 14.024], [8.438, 1.367, 14.821], [5.37, 9.624, 20.872], [6.284, 7.078, 19.565], [3.856, 3.472, 13.939], [3.859, 7.168, 20.347], [2.174, 9.398, 15.698], [2.932, 5.643, 13.491]]}, "structure_after_r2SCAN": {"cell_angstrom": [10.5, 10.5, 30.0], "elements": "O O O O O O Si Si Si O O O Si O Si Si Si Si O O O O O Si O O O Si O O Si O O O Si O O O Si O O Si O O O O O Si Si O Si O O O O O Si O O Si O Si O Si Si Si O O Si O O O O Hf Hf O Hf Hf O O Hf O O O Hf O O O O O O O Hf O Hf O O O O O Hf Hf O O O Hf Hf Hf O Hf O Hf O O O Hf O Hf O O O O O Hf O O O O O Hf O O Hf O Hf O O O Hf O O Hf Hf O Ba O Ba O Ba O Ba O O Gd Gd O O O Ba O Ba", "tags": "11001100000011010001100001110101101101101100000100001011100001010101011112222112122221212122212121222122211211112112121221211112221211111111221211111111111111111", "positions_angstrom": [[10.253, 6.064, 12.832], [4.967, 1.734, 12.49], [2.245, 6.961, 6.225], [9.739, 0.756, 5.438], [0.757, 3.593, 11.403], [6.817, 10.12, 10.584], [4.377, 3.445, 7.006], [8.325, 4.834, 6.787], [2.793, 5.748, 7.153], [3.972, 4.904, 6.374], [1.731, 2.239, 9.077], [9.006, 8.667, 5.766], [3.808, 0.853, 11.774], [3.422, 6.896, 11.213], [6.05, 4.673, 9.015], [7.779, 0.359, 11.709], [5.438, 9.182, 6.843], [8.047, 7.608, 6.563], [8.058, 1.578, 7.209], [2.601, 1.883, 11.448], [5.794, 2.716, 14.825], [2.16, 9.079, 7.976], [0.265, 2.458, 7.015], [9.608, 6.411, 8.798], [4.755, 3.789, 8.567], [6.989, 3.844, 10.015], [1.835, 3.768, 17.201], [10.266, 9.436, 11.38], [3.973, 8.956, 6.167], [8.44, 4.312, 12.192], [6.451, 1.424, 7.087], [7.518, 1.953, 11.691], [7.082, 1.822, 16.811], [10.213, 9.863, 7.646], [9.192, 6.63, 11.734], [2.938, 4.444, 10.308], [1.187, 9.284, 5.568], [5.358, 5.852, 9.872], [5.543, 2.24, 16.444], [9.506, 5.06, 7.9], [9.324, 5.884, 10.285], [1.126, 3.166, 15.87], [5.422, 9.258, 8.486], [1.712, 4.614, 7.625], [3.032, 2.526, 6.893], [6.487, 8.022, 6.436], [5.645, 2.652, 6.375], [3.676, 5.922, 9.983], [9.346, 2.083, 6.349], [3.34, 6.514, 8.466], [2.411, 8.58, 6.44], [6.914, 4.845, 7.634], [7.464, 10.358, 13.187], [8.411, 7.38, 8.172], [0.76, 9.502, 10.102], [9.299, 0.221, 11.2], [2.001, 3.091, 10.513], [0.404, 7.352, 8.569], [8.251, 6.157, 5.85], [1.647, 2.975, 7.647], [6.047, 0.08, 6.283], [4.944, 3.052, 13.446], [5.942, 1.275, 8.62], [7.235, 3.498, 11.541], [10.173, 9.781, 6.025], [5.644, 10.478, 9.51], [8.738, 3.546, 5.865], [4.331, 0.173, 10.406], [0.667, 8.96, 8.589], [6.064, 3.994, 12.607], [9.341, 8.146, 11.194], [3.33, 10.228, 12.785], [3.202, 5.764, 18.091], [1.43, 4.661, 22.695], [8.427, 4.654, 22.701], [-0.322, 0.519, 22.403], [-0.317, 7.244, 23.796], [7.162, 5.746, 19.765], [1.777, 4.054, 19.686], [6.681, 5.77, 22.416], [6.758, 8.902, 20.02], [6.681, 0.52, 22.41], [4.932, 6.1, 24.227], [-0.338, 3.241, 22.212], [3.179, 1.991, 23.796], [8.484, 3.976, 14.745], [1.428, 0.851, 24.213], [1.879, 1.786, 15.542], [4.927, 3.289, 24.181], [1.766, 1.237, 18.398], [1.438, 8.544, 24.159], [3.197, 8.493, 22.208], [-0.326, 1.992, 23.795], [10.13, 2.882, 16.534], [3.188, 7.246, 23.796], [8.23, 4.455, 20.653], [8.434, 8.541, 24.173], [5.479, 6.299, 14.165], [1.434, 6.104, 24.219], [1.422, 3.291, 24.162], [4.934, 9.906, 22.692], [-0.389, 8.601, 20.035], [8.43, 0.846, 24.221], [3.183, 0.52, 22.401], [4.938, 8.542, 24.171], [8.591, 0.227, 17.744], [7.25, 5.513, 13.902], [4.933, 4.655, 22.704], [3.345, 9.641, 18.334], [1.157, 5.644, 18.23], [1.414, 9.808, 20.558], [10.201, 3.814, 13.07], [4.925, 0.846, 24.219], [8.474, 9.889, 20.602], [0.845, 7.108, 19.496], [6.677, 1.992, 23.803], [4.957, 3.478, 17.327], [8.429, 9.905, 22.694], [4.506, 1.004, 16.375], [8.436, 6.099, 24.225], [3.187, 3.242, 22.215], [9.841, 9.265, 18.182], [3.185, 5.768, 22.411], [3.131, 0.306, 19.906], [7.989, 6.372, 15.52], [9.02, 10.551, 15.838], [10.089, 1.927, 13.557], [8.421, 3.289, 24.179], [6.675, 3.239, 22.218], [1.432, 9.91, 22.688], [8.342, 7.396, 19.986], [-0.32, 5.767, 22.41], [3.758, 3.885, 18.973], [9.966, 4.537, 18.462], [0.397, 2.761, 18.661], [9.281, 1.683, 18.91], [7.413, 5.171, 17.886], [6.919, 9.92, 18.354], [2.716, 0.293, 16.832], [5.142, 4.718, 20.179], [-0.323, 8.492, 22.21], [6.686, 7.246, 23.803], [8.98, 4.867, 16.634], [6.687, 8.49, 22.213], [9.98, 8.273, 15.301], [4.078, 2.012, 19.598], [6.862, 2.177, 20.006], [0.093, 6.098, 16.573], [5.456, 8.246, 12.254], [0.424, 9.339, 12.829], [5.423, 6.521, 16.793], [7.704, 6.762, 12.432], [0.974, 4.169, 14.601], [1.469, 0.492, 13.752], [8.136, 1.583, 14.675], [4.928, 9.868, 20.572], [5.837, 7.311, 19.272], [3.568, 3.748, 13.639], [3.418, 7.43, 20.039], [1.88, 9.631, 15.494], [2.59, 5.973, 13.435]]}, "run_times": ["melt and quench of 2 cells with the learned potential PET-MAD, 64 runs (161 atoms): 1,948 to 7,378 s each on 4 vCPUs (AMD EPYC, Intel Xeon).", "r²SCAN relaxation in VASP, 126 runs (161 atoms): 1,208 to 7,001 s each on 16 vCPUs (AMD EPYC, Intel Xeon).", "HSE06 single point in VASP, 4 runs (161 atoms): 1,937 to 2,268 s each on 16 vCPUs (AMD EPYC)."]}